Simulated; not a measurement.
{"formula": "BaAg2TiS4", "space_group": "I222", "property": "lattice thermal conductivity", "of": {"temperature_K": 600}, "method": {"name": "the phonons' Boltzmann equation with three-phonon, four-phonon and isotope scattering, and wave-like tunnelling between branches, on forces from r²SCAN", "program": "The DFT code, phono3py 4.13 and FourPhonon 1.3, with our own scripts for the force constants", "known_error": "In our tests near 300 K, some in PBEsol, crystals that were too anharmonic for this method or had imaginary modes came out at 0.3 to 4 times the measured value."}, "notes": ["The crystal is taken as perfectly ordered, and any mixing of its elements on one kind of site, as in a solid solution, would usually lower the conductivity, and greatly if their masses differ widely.", "Wavevectors q are in the reciprocal axes of the conventional cell.", "The remaining notes are on the crystal's structure and ground state.", "r²SCAN puts Cu's and Ag's filled d levels too high, so such a compound's gap is typically 0.6 to 1.1 eV too narrow, and can close."], "caution": "Some of these results are doubtful; see the notes after them.", "values": {"conductivity_W_per_m_K": null}, "structure": {"cell": {"a": 6.551, "b": 7.21, "c": 8.194}, "sites": [["Ag", "4i", 0, 0, 0.3199], ["Ba", "2b", 0.5, 0, 0], ["Ti", "2d", 0, 0.5, 0], ["S", "8k", 0.1892, 0.3102, 0.837]], "relaxed_in": "r²SCAN", "starting_structure": "a calculated one from the Alexandria database"}, "ground_state": {"method": "r²SCAN", "program": "dft", "energy_above_hull_meV_per_atom": 2, "magnetic_order": "none"}, "notes_on_the_results": {"notes": ["The conductivity isn't settled, since in displacements as large as thermal motion's at 600 K the cubic forces are 30.4% of the harmonic ones, and we trust force constants of the lattice at rest only up to 30%. The fitted force constants give no imaginary phonon.", "Its phonons' widths are on average 32.1% of their frequencies, counting none as over 100%, where we trust this perturbation theory only up to 8%. Without four-phonon scattering, whose calculated rates are unsure once they are so high, the mean width would be 11.8%. The solution itself came to 0.32 W/(m K), as a mean over directions. That and the figures below may be far off, and count as no values. In our tests, crystals that were too anharmonic mostly came out at 0.4 to 0.9 times their measured conductivities, but CuI at 4 times. The force constants were fitted to the forces in 178 randomly displaced supercells, with Born charges found by perturbation theory with r²SCAN.", "By direction, the solution came to 0.37 W/(m K) along a, 0.30 along b and 0.28 along c.", "The heat capacity is 1.68 MJ/(m³ K). In displacements as large as classical thermal motion's, the cubic forces are 30% of the harmonic ones. The strongest bonds set that figure, which says little of a loosely held atom. Over all the modes, most of which carry little heat, the phonons' widths are on average 32.1% of their frequencies, and would be 11.8% without four-phonon scattering. Four-phonon collisions make 47% of the scattering of those that carry the heat.", "Half of the heat is carried by phonons below 58 cm⁻¹, and nine tenths below 412, in a spectrum that reaches 439 and whose widest gap runs from 281 to 362. Half is carried by free paths of over 0.52 nm, in modes that hold 3.1% of the heat capacity. Half is carried by phonons that are faster than 1.3 km/s, and half by those that live longer than 0.52 ps. These medians follow whichever modes still carry the heat, so more scattering can raise them.", "By frequency, in steps of 50 cm⁻¹ from zero, the shares of the heat are 47, 16, 8, 3, 7, 2, 0, 1 and 16%. By branch, counted from the lowest at each wavevector, the first 6 carry 14, 23, 9, 2, 3 and 3%, and the other 18 together 47%.", "These are the 8 modes with the largest shares of the heat on this mesh of 1,134 wavevectors, each with its number of equivalent wavevectors, its frequency, speed and lifetime, and their joint share: branch 2 at q = (1/9, 0, 1/7), ×4, 17 cm⁻¹, 2.0 km/s, 4.9 ps, 2.3%; branch 2 at q = (1/9, 1/9, 1/7), ×8, 19 cm⁻¹, 1.8 km/s, 3.3 ps, 2.1%; branch 1 at q = (1/9, 1/9, 0), ×4, 12 cm⁻¹, 1.8 km/s, 4.9 ps, 1.9%; branch 3 at q = (0, 1/9, 0), ×2, 17 cm⁻¹, 3.3 km/s, 2.7 ps, 1.8%; branch 2 at q = (1/9, 1/9, 0), ×4, 14 cm⁻¹, 1.6 km/s, 6.0 ps, 1.7%; branch 1 at q = (0, 1/9, 0), ×2, 8 cm⁻¹, 1.7 km/s, 9.1 ps, 1.6%; branch 2 at q = (0, 1/9, 1/7), ×4, 14 cm⁻¹, 1.8 km/s, 4.3 ps, 1.6%; branch 2 at q = (0, 0, 1/7), ×2, 10 cm⁻¹, 1.6 km/s, 7.9 ps, 1.5%. The modes nearest Γ also stand for the longer waves that the mesh misses, so their shares, and those of the lowest frequencies, depend on the mesh. The four-phonon rates are sampled at random, so the lifetime and share of a mode that is scattered mostly that way can be far off.", "It would be 37% higher without four-phonon scattering, the same with one isotope of each element, and the same by relaxation times. Tunnelling between modes gives 68% of it, or 0.21 W/(m K), which is left out of the shares of the heat above. Our own correction for the longest sound waves, which phono3py's mesh samples poorly, gives 3% of the conductivity. In grains of 100 nm, whose walls scatter every phonon, it is 0.31 W/(m K), or 97% as much. That includes 0.21 W/(m K) of tunnelling, which was calculated again with the walls' scattering added to the modes' widths. Of the heat in those grains, tunnelling aside, half is carried below 61 cm⁻¹ and nine tenths below 413, and the lowest three branches carry 44%. With tunnelling, the conductivity within such a grain is 0.36 W/(m K) along a, 0.29 along b and 0.28 along c. Tunnelling isn't calculated again for the mean values without four-phonon scattering and with one isotope of each element, but is held at 0.21 W/(m K).", "By the fitted force constants, the lowest optical mode at Γ is 40 cm⁻¹, with 75% of its kinetic energy on Ag and 19% on Ba; and the lowest mode of the waves that double the cell, at the zone-boundary point q = (0, 0, 1), is 20 cm⁻¹, with 90% of its kinetic energy on Ag. Under 40 cm⁻¹ the fit can be off by tens of cm⁻¹, and can hide a weak instability. A mode can be low because its atoms are heavy, so these shares needn't show which atom is held most loosely.", "At 600 K its phonons are strongly damped. Heat then also shifts their frequencies, which is left out, and can change the value by a third or more.", "A separate calculation of its harmonic spectrum, by frozen waves, found no imaginary mode at its own wavevectors."]}, "run_times": {"this_property": ["Drawing of randomly displaced supercells: 1 s on 4 vCPUs (AMD EPYC).", "r²SCAN single point, 102 runs: from 8 s (40 atoms, 9 k-points) to 21 s (24 atoms, 36 k-points) on 16 vCPUs (AMD EPYC), summing to 20 min.", "r²SCAN single point, 80 runs: from 11 s (24 atoms, 9 k-points) to 32 s (32 atoms, 9 k-points) on 4 vCPUs (AMD EPYC), summing to 26 min.", "r²SCAN DFPT permittivity and Born charges with their ground state (8 atoms, 6×6×6 k-mesh, further k-points of its own for the field's response): 53 s on 16 vCPUs (AMD EPYC).", "phono3py and FourPhonon, phonon Boltzmann transport with three-phonon scattering and randomly sampled four-phonon processes, after a fit of force constants to given forces (8 atoms, 1,134 three-phonon q-points): 3.0 min on 16 vCPUs (AMD EPYC).", "Together these used 8.2 vCPU-hours."]}}